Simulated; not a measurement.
{"formula": "Ca4GaN", "space_group": "Cmcm", "property": "plasma frequency and Fermi velocity", "method": {"name": "r²SCAN+rVV10", "program": "The DFT code and BoltzTraP2 26.3.1", "known_error": "In our tests on 28 metals, its plasma frequencies missed the measured ones by 13% in the median and were mostly too high, most of all in the magnets Fe and FeSn, at 1.7 and 2.6 times the measured."}, "notes": ["BoltzTraP2 interpolated the bands from 312 irreducible k-points. The sums over the Fermi surface are at 300 K, without spin–orbit coupling. The plasma frequency is Drude's, unscreened. All electrons are taken to have one mean free path λ, which isn't calculated. Correlations that make electrons heavier are left out.", "These are the figures of the magnetic order that is given, and can change much with that order.", "The remaining notes are on the crystal's structure and ground state.", "r²SCAN+rVV10 can give a metal moments that are too large, or that the real one lacks, and can choose the wrong order."], "caution": "The crystal's structure or ground state is in some doubt; see the notes after the results.", "values": {"plasma_frequency_eV": 2.16, "rms_fermi_velocity_1e5_m_per_s": 3.29, "resistivity_times_mean_free_path_1e-16_ohm_m2": 39.6, "lowest_plasma_frequency_eV": 0.82, "highest_plasma_frequency_eV": 3.32, "resistivity_times_mean_free_path_along_best_axis_1e-16_ohm_m2": 18.7, "resistivity_times_mean_free_path_along_worst_axis_1e-16_ohm_m2": 169, "spin_polarisation_of_current_percent": 34}, "structure": {"cell": {"a": 4.869, "b": 18.105, "c": 6.933}, "sites": [["Ca", "4a", 0, 0, 0], ["Ca", "4c", 0, 0.4149, 0.25], ["Ca", "8f", 0, 0.1788, 0.5033], ["Ga", "4c", 0, 0.6101, 0.25], ["N", "4c", 0, 0.9065, 0.25]], "relaxed_in": "r²SCAN+rVV10", "starting_structure": "a calculated one from the Alexandria database"}, "ground_state": {"method": "r²SCAN+rVV10", "program": "dft", "energy_above_hull_meV_per_atom": 31, "magnetic_order": "ferromagnetic", "kind_of_order_is_decided_in_this_method": false}, "notes_on_the_results": {"notes": ["The plasma frequency is 3.32 eV along a, 1.50 along c and 0.82 along b, with a root mean square of 2.16.", "The resistivity times λ is 18.7 × 10⁻¹⁶ Ω m² along a, 61.2 along c and 169 along b, with a harmonic mean of 39.6.", "The mean plasma frequency is 1.76 eV for the majority spin and 1.24 eV for the minority spin, which add in squares. In these sums the two spins have 0.30 and 0.12 states per eV and atom, with root-mean-square velocities of 3.20 and 3.51 × 10⁵ m/s. With one relaxation time, the current's spin polarisation is 34%, in favour of the majority spin.", "The remaining notes are on the crystal's structure and ground state.", "The magnetic order is undecided, since no order with opposed spins was tried."]}, "run_times": {"this_property": ["r²SCAN+rVV10 single point with band energies, 5 runs (12 atoms, 320 k-points, spin-polarised): from 30 s (bands at 51 k-points) to 70 s (bands at 320 k-points) on 16 vCPUs (AMD EPYC), summing to 3.9 min.", "BoltzTraP2, band interpolation and Boltzmann transport, 3 runs (12 atoms, 11 bands): from 4 s (51 irreducible k-points) to 4 s (312 irreducible k-points) on 4 vCPUs (AMD EPYC), summing to 12 s.", "Together these used 63 vCPU-minutes."]}}